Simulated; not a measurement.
{"material": "amorphous SiO₂/largely crystalline HfO₂ with an oxide layer of 50% Ge and 50% Ho", "family": "dipole layers between amorphous silica and largely crystalline hafnia", "design": {"dopant": "Ho", "codopant": "Ge", "share": 50}, "added_cations_1e14_per_cm2": {"Ge": 3.63, "Ho": 3.63}, "method": "Learned potentials made this structure. NEP89 quenched the two films, and PET-MAD relaxed them, and then, with every mass set to 25 u, melted the middle of the stack at 5000 K, held it at 3200 K for 4.5 ps, cooled it to 1400 K in 9 ps and then to 100 K, and relaxed it. r²SCAN in our DFT code at 500 eV (PAW, Γ point, dipole correction) then relaxed it for up to 12 steps, towards 0.12 eV/Å. Atoms tagged 0 stayed where the potentials put them, and those tagged 2 moved as one body. The undoped stacks' and crystalline oxides' values were calculated beforehand in our DFT code, with the same PAW files. A threshold shift is the vacuum step of a blank, which is the same stack with a layer of HfO₂, less this stack's. The learned potential is poor for open 4f shells, so it melted Y in place of Ho, and only the DFT relaxation tells the two apart. There Ho is trivalent, with its 4f electrons held in the core, so their levels are left out of the gap.", "check_against_measurements": "This method missed its check: for six elements, differences between mean shifts were 0.32 V off, where 0.25 was allowed and predicting no change gives 0.44. That supports a large change's direction, and not its size. The other quantities are unchecked. No measured shift was compared for Ge. No measured shift was compared for Ho.", "limits": "There is no silicon channel, gate metal or fixed charge, and the layer was put at the interface by hand. The potentials have no explicit long-range electrostatics. PET-MAD's energies favour large dipoles more than r²SCAN's do, so it probably exaggerates differences between layers. The slab's free faces can set its gap. The melt's height is fixed by an assumed volume for each oxide, which the added thickness mostly repeats.", "note": "This is one small glass. Its step scatters from glass to glass by 0.6 to 1.2 V, depending on the layer, so only the mean of many is a prediction. A state's shares are as our DFT code divides it among the atoms, and another division would give other shares.", "caution": "Some of these results are doubtful; see the notes after them.", "zero_of_the_shifts": "The blank only adds HfO₂ to HfO₂, which should shift nothing, yet its vacuum step lies 0.26 ± 0.05 V from that of the stack with no layer, for an unknown cause. So the zero of these shifts is unsure by about that much, and those from the blank were mostly more negative than the measured ones. This layer's mean shift is negative from the blank and positive from the stack with no layer, so the calculation doesn't show which way it moves a threshold.", "threshold_shift_of_all_cells_V": {"mean": -0.225, "standard_error": 0.069, "cells": 126, "mean_from_the_stack_with_no_layer": 0.033}, "r2SCAN": {"vacuum_step_hafnia_less_silica_eV": 0.387, "slab_gap_eV": 3.259, "highest_filled_state_shares": {"Si": 0.0, "O": 0.96, "Hf": 0.04, "Ho": 0.0, "Ge": 0.0}, "lowest_empty_state_shares": {"Si": 0.04, "O": 0.61, "Hf": 0.05, "Ho": 0.07, "Ge": 0.21}, "threshold_shift_V": -1.348, "largest_force_left_eV_per_angstrom": 0.073, "dopants": {"Ge": {"effective_coordination_number": 4.14, "oxygen_bond_angstrom": 1.771, "share_of_its_oxygens_on_Si": 0.07, "share_of_its_oxygens_on_Hf": 0.79}, "Ho": {"effective_coordination_number": 5.64, "oxygen_bond_angstrom": 2.272, "share_of_its_oxygens_on_Si": 0.39, "share_of_its_oxygens_on_Hf": 0.67}}, "Si_O_Si_bridges": 44, "oxygens_on_one_Si": 8, "O_O_bonds": 0}, "structure_from_the_learned_potentials": {"cell_angstrom": [10.5, 10.5, 29.0], "elements": "Si O Si O O Si Si O Si O O O O Si O Si O O O O Si O Si O O Si Si Si O O O O Si O O Si O O O Si O O O Si O Si O O O O O O O Si Si O O O O O O O Si Si Si O Si O O Si O O Hf Hf Hf Hf Hf O O O Hf Hf O Hf Hf O O O O O O Hf O O O O O O Hf Hf O Hf O O O O O O Hf O O O Hf O Hf O Hf Hf O O O O O Hf O Hf O O O O O Hf Hf O Hf Hf O O O O O O O O O Ho Ho Ge O O O O O O Ge Ho O O O O Ge O Ho Ge O O", "tags": "1111001010010000000001011110000101010010101000101011001100011111111100112221222221112211211212121111121211121212221211212212121212211221211121221111111111111111111111", "positions_angstrom": [[7.439, 4.89, 9.228], [2.479, 5.709, 12.55], [1.356, 1.979, 11.22], [8.156, 0.225, 10.408], [0.617, 8.298, 5.863], [5.634, 7.336, 8.544], [3.119, 7.128, 13.06], [6.863, 6.361, 8.993], [9.06, 9.501, 11.056], [8.092, 10.269, 7.939], [0.619, 5.64, 5.999], [4.771, 7.799, 9.828], [3.835, 1.949, 5.373], [0.667, 4.243, 6.829], [4.625, 6.351, 7.718], [8.202, 0.136, 6.345], [4.425, 3.103, 7.614], [7.179, 9.641, 5.533], [0.771, 4.534, 8.427], [8.822, 2.155, 8.573], [4.677, 1.736, 8.452], [6.593, 4.036, 10.319], [8.435, 2.931, 7.206], [2.594, 9.476, 9.622], [0.599, 9.749, 17.388], [2.973, 4.738, 11.359], [4.032, 0.94, 11.305], [1.352, 7.004, 6.459], [7.817, 1.752, 6.222], [5.42, 7.312, 5.371], [9.778, 3.491, 6.506], [0.155, 9.676, 10.619], [3.579, 0.453, 6.016], [6.744, 3.137, 12.845], [2.006, 3.444, 6.396], [3.722, 8.775, 10.552], [9.753, 10.49, 5.864], [1.272, 7.04, 8.092], [9.946, 0.676, 14.838], [5.799, 8.831, 5.938], [2.889, 8.166, 11.792], [2.869, 7.014, 5.91], [1.978, 3.448, 11.304], [7.788, 0.97, 8.988], [6.238, 1.427, 8.776], [0.658, 9.84, 6.361], [8.794, 5.271, 10.084], [2.009, 0.063, 5.806], [0.467, 6.487, 10.392], [0.725, 9.852, 7.97], [7.254, 0.89, 13.803], [4.658, 9.988, 11.067], [3.978, 0.544, 7.594], [3.627, 3.347, 6.218], [9.454, 6.508, 10.939], [1.156, 1.346, 9.723], [5.976, 8.555, 7.53], [4.214, 4.76, 5.62], [7.401, 4.099, 7.73], [9.661, 6.271, 12.543], [9.121, 9.637, 12.65], [4.014, 1.818, 9.945], [6.124, 4.354, 11.859], [1.341, 5.859, 9.205], [5.973, 1.847, 13.578], [4.674, 7.016, 13.326], [1.168, 10.218, 9.452], [4.498, 4.312, 11.716], [4.566, 9.791, 5.455], [4.319, 6.324, 6.115], [8.709, 7.949, 10.657], [2.767, 5.469, 9.907], [6.649, 4.388, 22.097], [9.237, 2.635, 23.196], [3.986, 9.637, 23.188], [6.269, 6.528, 14.363], [9.239, 9.634, 23.193], [8.09, 0.888, 23.621], [5.24, 6.136, 21.612], [2.518, 6.137, 21.808], [1.403, 4.388, 22.099], [1.662, 6.109, 18.932], [1.645, 4.384, 19.985], [8.718, 2.595, 19.735], [9.236, 6.133, 23.195], [5.28, 4.39, 23.572], [5.028, 6.94, 16.126], [8.811, 4.45, 20.222], [0.03, 7.89, 23.562], [10.284, 6.146, 18.494], [6.036, 8.915, 17.929], [1.403, 7.888, 22.092], [1.68, 4.462, 17.494], [8.088, 4.388, 23.623], [9.105, 8.48, 19.369], [0.029, 4.383, 23.569], [6.156, 8.794, 14.982], [1.278, 0.889, 19.909], [9.908, 1.137, 16.956], [1.606, 2.665, 18.817], [2.154, 10.485, 14.859], [6.652, 7.883, 22.093], [8.52, 2.596, 15.855], [2.516, 2.64, 21.812], [3.908, 6.113, 18.34], [3.526, 2.062, 18.731], [8.296, 10.218, 16.935], [10.491, 2.63, 21.613], [5.426, 2.48, 19.244], [7.77, 6.134, 21.802], [1.461, 7.948, 19.879], [5.237, 2.646, 21.612], [6.653, 0.888, 22.094], [2.516, 9.638, 21.8], [7.582, 9.739, 18.892], [5.279, 0.889, 23.56], [6.6, 2.968, 16.471], [0.328, 9.619, 19.437], [8.09, 7.88, 23.621], [5.944, 4.328, 20.053], [7.765, 2.639, 21.807], [2.839, 7.891, 23.619], [6.771, 0.973, 19.943], [3.986, 2.639, 23.198], [10.095, 2.73, 18.306], [1.4, 0.887, 22.094], [5.625, 1.418, 17.378], [2.839, 0.886, 23.619], [1.459, 1.735, 16.962], [10.488, 9.639, 21.608], [5.28, 7.888, 23.564], [1.777, 8.848, 15.951], [5.621, 6.188, 19.442], [2.839, 4.391, 23.629], [3.988, 6.138, 23.198], [8.714, 6.335, 19.585], [5.239, 9.633, 21.605], [6.749, 7.784, 20.059], [3.665, 9.442, 16.656], [2.294, 7.696, 14.297], [10.495, 6.133, 21.615], [0.229, 5.44, 14.957], [0.03, 0.883, 23.567], [7.762, 9.635, 21.811], [5.25, 2.165, 14.977], [8.24, 9.539, 14.837], [0.805, 10.229, 13.252], [1.622, 5.437, 16.052], [8.216, 7.125, 14.694], [2.467, 0.889, 11.848], [3.224, 5.003, 15.445], [7.224, 5.976, 18.333], [4.837, 1.527, 12.521], [6.751, 5.628, 12.584], [9.878, 6.813, 14.206], [8.98, 2.274, 13.766], [5.028, 3.896, 17.542], [0.134, 1.786, 12.259], [1.762, 6.993, 16.897], [7.358, 2.946, 18.35], [4.496, 5.318, 16.672], [9.257, 0.542, 19.087], [3.568, 1.236, 16.476], [5.227, 8.672, 16.465], [6.038, 4.827, 15.462], [10.439, 8.436, 14.715]]}, "structure_after_r2SCAN": {"cell_angstrom": [10.5, 10.5, 29.0], "elements": "Si O Si O O Si Si O Si O O O O Si O Si O O O O Si O Si O O Si Si Si O O O O Si O O Si O O O Si O O O Si O Si O O O O O O O Si Si O O O O O O O Si Si Si O Si O O Si O O Hf Hf Hf Hf Hf O O O Hf Hf O Hf Hf O O O O O O Hf O O O O O O Hf Hf O Hf O O O O O O Hf O O O Hf O Hf O Hf Hf O O O O O Hf O Hf O O O O O Hf Hf O Hf Hf O O O O O O O O O Ho Ho Ge O O O O O O Ge Ho O O O O Ge O Ho Ge O O", "tags": "1111001010010000000001011110000101010010101000101011001100011111111100112221222221112211211212121111121211121212221211212212121212211221211121221111111111111111111111", "positions_angstrom": [[7.426, 4.885, 9.219], [2.409, 5.714, 12.511], [1.301, 2.011, 11.168], [8.141, 0.23, 10.392], [0.617, 8.298, 5.863], [5.634, 7.336, 8.544], [3.039, 7.153, 12.98], [6.863, 6.361, 8.993], [9.047, 9.488, 10.992], [8.092, 10.269, 7.939], [0.619, 5.64, 5.999], [4.767, 7.832, 9.804], [3.835, 1.949, 5.373], [0.667, 4.243, 6.829], [4.625, 6.351, 7.718], [8.202, 0.136, 6.345], [4.425, 3.103, 7.614], [7.179, 9.641, 5.533], [0.771, 4.534, 8.427], [8.822, 2.155, 8.573], [4.677, 1.736, 8.452], [6.575, 4.026, 10.291], [8.435, 2.931, 7.206], [2.607, 9.53, 9.574], [0.462, 9.846, 17.23], [2.942, 4.753, 11.339], [3.958, 0.936, 11.277], [1.352, 7.004, 6.459], [7.817, 1.752, 6.222], [5.42, 7.312, 5.371], [9.778, 3.491, 6.506], [0.152, 9.705, 10.602], [3.579, 0.453, 6.016], [6.698, 3.18, 12.8], [2.006, 3.444, 6.396], [3.685, 8.777, 10.527], [9.753, 10.49, 5.864], [1.272, 7.04, 8.092], [9.83, 0.724, 14.685], [5.799, 8.831, 5.938], [2.772, 8.138, 11.678], [2.869, 7.014, 5.91], [1.952, 3.464, 11.25], [7.788, 0.97, 8.988], [6.238, 1.427, 8.776], [0.658, 9.84, 6.361], [8.794, 5.257, 10.039], [2.009, 0.063, 5.806], [0.457, 6.47, 10.378], [0.725, 9.852, 7.97], [7.177, 0.902, 13.666], [4.594, 9.978, 11.114], [3.978, 0.544, 7.594], [3.627, 3.347, 6.218], [9.426, 6.53, 10.865], [1.131, 1.377, 9.663], [5.976, 8.555, 7.53], [4.214, 4.76, 5.62], [7.401, 4.099, 7.73], [9.563, 6.361, 12.465], [9.055, 9.587, 12.576], [3.975, 1.8, 9.911], [6.088, 4.389, 11.819], [1.342, 5.86, 9.201], [5.909, 1.879, 13.492], [4.61, 7.059, 13.148], [1.168, 10.247, 9.44], [4.468, 4.34, 11.673], [4.566, 9.791, 5.455], [4.319, 6.324, 6.115], [8.712, 7.967, 10.488], [2.774, 5.482, 9.877], [6.436, 4.492, 21.896], [9.023, 2.739, 22.994], [3.773, 9.742, 22.987], [6.185, 6.621, 14.248], [9.025, 9.739, 22.992], [7.876, 0.993, 23.42], [5.027, 6.24, 21.411], [2.305, 6.241, 21.607], [1.189, 4.492, 21.898], [1.475, 6.202, 18.768], [1.456, 4.473, 19.796], [8.579, 2.708, 19.582], [9.022, 6.238, 22.994], [5.067, 4.495, 23.37], [4.883, 7.025, 15.938], [8.634, 4.565, 20.039], [-0.184, 7.994, 23.36], [10.111, 6.23, 18.296], [5.93, 8.965, 17.727], [1.189, 7.992, 21.89], [1.541, 4.533, 17.324], [7.875, 4.492, 23.422], [8.938, 8.569, 19.158], [-0.184, 4.488, 23.368], [6.058, 8.857, 14.799], [1.091, 0.99, 19.717], [9.784, 1.218, 16.809], [1.46, 2.749, 18.643], [2.04, 10.565, 14.734], [6.438, 7.987, 21.892], [8.406, 2.666, 15.684], [2.302, 2.744, 21.61], [3.76, 6.167, 18.128], [3.373, 2.106, 18.553], [8.163, 10.308, 16.764], [10.278, 2.734, 21.412], [5.254, 2.569, 19.085], [7.557, 6.238, 21.6], [1.286, 8.044, 19.686], [5.024, 2.75, 21.411], [6.44, 0.992, 21.892], [2.302, 9.743, 21.599], [7.409, 9.836, 18.734], [5.065, 0.994, 23.359], [6.494, 3.034, 16.351], [0.145, 9.708, 19.268], [7.876, 7.985, 23.42], [5.745, 4.439, 19.842], [7.552, 2.744, 21.606], [2.626, 7.996, 23.417], [6.58, 1.06, 19.766], [3.773, 2.744, 22.997], [9.95, 2.815, 18.14], [1.187, 0.992, 21.893], [5.52, 1.472, 17.248], [2.626, 0.99, 23.418], [1.327, 1.817, 16.792], [10.275, 9.743, 21.406], [5.067, 7.992, 23.363], [1.682, 8.943, 15.848], [5.438, 6.304, 19.254], [2.625, 4.495, 23.427], [3.774, 6.242, 22.996], [8.53, 6.433, 19.375], [5.025, 9.738, 21.404], [6.581, 7.897, 19.862], [3.571, 9.56, 16.509], [2.247, 7.771, 14.206], [10.282, 6.237, 21.413], [0.135, 5.521, 14.812], [-0.184, 0.987, 23.366], [7.549, 9.739, 21.61], [5.162, 2.198, 14.864], [8.144, 9.588, 14.73], [0.685, 10.28, 13.171], [1.527, 5.516, 15.897], [8.13, 7.208, 14.612], [2.392, 0.902, 11.799], [3.113, 5.09, 15.266], [7.028, 6.065, 18.134], [4.779, 1.605, 12.425], [6.723, 5.686, 12.482], [9.785, 6.905, 14.12], [8.872, 2.299, 13.639], [4.811, 3.891, 17.313], [0.05, 1.824, 12.163], [1.628, 7.073, 16.75], [7.204, 3.059, 18.206], [4.387, 5.38, 16.49], [9.086, 0.634, 18.912], [3.463, 1.341, 16.359], [5.108, 8.754, 16.272], [5.942, 4.919, 15.33], [10.37, 8.514, 14.61]]}, "notes_on_the_results": {"known_limit": "Where our DFT code holds a lanthanide's 4f shell in the core, it uses pslibrary's PAW files with an added f projector. That projector was set by agreement with VASP, so a repeat in VASP isn't wholly independent. "}, "run_times": ["melt and quench of 2 cells with the learned potential PET-MAD, 64 runs (166 atoms): 2,345 to 5,804 s each on 4 vCPUs (AMD EPYC, Intel Xeon).", "r²SCAN relaxation in our DFT code, 127 runs (166 atoms): 104 to 1,293 s each on 16 vCPUs (AMD EPYC, Intel Xeon).", "HSE06 single point in our DFT code, 4 runs (166 atoms): 643 to 992 s each on 16 vCPUs (AMD EPYC)."]}